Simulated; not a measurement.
{"formula": "CaV2O6", "space_group": "C2/m", "property": "barrier to an ion's migration", "of": {"ion": "O", "charge": -2, "mechanism": "vacancy", "path": "the easiest"}, "method": {"name": "r²SCAN in a supercell, on paths from nudged elastic bands in the learned potential PET-MAD", "program": "The DFT code, with UPET 0.3.1 and ASE 3.30 for the paths", "known_error": "For doubly charged ions in crystals without moments we have compared only four barriers with measurements, which plain r²SCAN missed by 0.1 to 0.3 eV, three of them too low."}, "notes": ["The barrier is the least energy, above the lowest form of one isolated vacancy, at which the hops that were found join into an endless path. The energy to make the vacancy, its binding to other defects, and zero-point motion are left out.", "The supercell has 54 atoms and repeats every 9.5 Å, with the crystal's lattice held. The vacancy is made by removing O²⁻, against a uniform background charge, so no polaron goes with it.", "The potential's own values and the hops' lengths come from structures that the learned potential PET-MAD relaxed and DFT didn't. The potential was trained on r²SCAN, and has no notion of charge.", "Within one search, any second potential only recalculates the energies, with no atom moved, and its figures aren't given here.", "An element's sites are numbered in the order in which the structure lists them.", "Fixed settings of the search for hops, unless a run says otherwise: BFGS relaxes the defect's forms to 0.015 eV/Å or for 150 steps, whichever comes first. A band starts with 5 to 9 images between its ends, and has springs of 1 eV/Å² and the improved tangent. FIRE moves it to 0.3 eV/Å or for 25 steps, and then, with its top image climbing and looser limits for the others, to 0.04 eV/Å or for 80 steps. A band that passes a resting place is split there. A top image that hasn't settled is then moved on its own, by BFGS. A hop is given up if its ends relax to other places, if over 0.12 eV/Å is left on its top image, or if an atom jumps over 2.2 Å between images. In a larger cell BFGS relaxes each form and saddle to 0.01 eV/Å or for 110 steps, with a saddle kept from moving along its band. Any band still running 120 minutes into the search is stopped, and so is any relaxation at 180 minutes.", "Fixed settings of DFT's correction of a hop: it takes up to 10 quasi-Newton steps, which start from the potential's force constants and move no atom over 0.2 Å. They end once the next is predicted to change the energy by under 0.02 eV, or 0.06 after the last that is allowed, and that change is added. A saddle whose first forces reach 0.15 eV/Å (rms) is also tested by a step off it, if any step is left.", "The remaining notes are on the crystal's structure and ground state.", "In our tests on thirteen oxides of pentavalent V, the gap in r²SCAN was from 13% narrower than the measured one to 30% wider, and more often wider."], "caution": "Some of these results are doubtful; see the notes after them.", "structure": {"cell": {"a": 10.114, "b": 3.636, "c": 7.131, "beta": 103.5}, "sites": [["Ca", "2a", 0, 0, 0], ["V", "4i", 0.2362, 0, 0.6712], ["O", "4i", 0.0902, 0, 0.7284], ["O", "4i", 0.246, 0, 0.3964], ["O", "4i", 0.3601, 0, 0.874]], "relaxed_in": "r²SCAN", "starting_structure": "a calculated one from the Materials Project"}, "values": {"barrier_eV": 0.24, "path_crosses_the_crystal": "along b", "hops_calculated_in_DFT": [{"between": "O2 and the split form on O2/O2", "length_Å": 1.13, "saddle_above_the_lowest_form_eV": 0.24}], "energy_above_the_lowest_form_eV": {"the split form on O1/O3": 0.0, "the split form on O1/O2": 0.11, "O2": 0.19, "the split form on O2/O2": 0.24, "O3": 0.5}, "neighbours_of_the_moving_ion": {"at_the_limiting_saddle": "2 V at 1.78 Å and 6 O at 2.59 to 2.93 Å", "nearest_other_atom_there": "V at 2.69 Å", "nearest_V_there_had_they_not_moved": "1.58 to 1.65 Å", "nearest_V_when_it_is_on_its_lattice_site": "3 at 1.90 to 1.99 Å"}, "by_the_learned_potential_alone": {"barrier_without_size_correction_eV": null, "energies_along_the_limiting_hop_without_size_correction_eV": [0.1, 0.1, 0.11, 0.12, 0.11, 0.08, 0.06], "limiting_hop_bows_by_Å": 0.0}}, "ground_state": {"method": "r²SCAN", "program": "dft", "energy_above_hull_meV_per_atom": 0, "magnetic_order": "none"}, "notes_on_the_results": {"notes": ["As the potential relaxes it in this supercell, without DFT, the vacancy is split, with one O between two empty sites, O1 and O2, that lie 3.14 Å apart (that O has 3 V at 1.83 to 1.97 Å and 6 O at 2.51 to 2.86 Å). It is 0.03 eV higher when split, with one O between two empty sites, O2 and O2, that lie 2.33 Å apart (that O has 2 V at 1.76 Å); 0.07 eV higher at O2; 0.12 eV higher when split, with one O between two empty sites, O1 and O3, that lie 5.48 Å apart (that O has 2 V at 1.81 Å, and 1 atom of V has moved 1.2 Å); and 0.43 eV higher at O3. A plain vacancy at O1 isn't stable.", "The barrier isn't corrected for the strain between the defect and its periodic copies, which is often worth 0.1 eV. The potential's correction, from a cell of 324 atoms (16.1 Å), wasn't applied, since the potential is too far from r²SCAN here. By a sum over point charges, the charge's interaction with its copies makes the barrier too low by about 1.0 eV divided by the static permittivity, which wasn't calculated.", "On the potential's vacancy and saddle, r²SCAN found forces of 0.46 eV/Å (rms). Relaxing them in r²SCAN moved atoms by up to 0.17 Å. That took 2 steps for the vacancy and 1 step for the saddle.", "No barrier is given for all three directions, since the search in the learned potential failed to reach the saddle of a hop that may decide the barrier, and a second search, in PET-OMat, gave no sound path either.", "The potential's own barrier has no value, since the vacancy's forms shift against each other by 0.42 eV between supercells of 54 and 324 atoms. Taken as they stand, its energies give 0.12 eV in this supercell.", "The search follows a limited number of forms and hops, and can miss a lower path. Of 40 candidate hops, 14 were followed to a saddle.", "The remaining notes are on the crystal's structure and ground state.", "Only estimates put some other structures of this formula higher, so one may still be lower. They rest partly on stored DFT results in the DFT code's r²SCAN and the DFT code's r²SCAN+rVV10, shifted by a fit to the scale of the DFT code's r²SCAN, and partly on a structure that a learned potential relaxed, and DFT didn't."]}, "run_times": {"this_property": ["The learned potential PET-MAD, relaxations and nudged elastic bands for a vacancy's hops (53 atoms, at least 14 paths, minima and saddles relaxed again with 323 atoms): 26 min on 16 vCPUs (AMD EPYC).", "The learned potential PET-MAD, finite-difference Hessian to precondition DFT's steps, 6 runs (53 atoms): 32 to 36 s each on 4 vCPUs (AMD EPYC), summing to 3.4 min.", "r²SCAN single point, 18 runs (53 atoms, 1 k-point, charged cell): 11 to 15 s each on 4 vCPUs (AMD EPYC), summing to 3.9 min.", "Together these used 7.4 vCPU-hours."]}}